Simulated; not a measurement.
{"formula": "Ag6CrSiO8", "space_group": "I4_1/amd", "property": "optical response and colour of a metal", "method": {"name": "r²SCAN", "program": "dft", "known_error": "In our tests on 21 metals, its reflectance near 633 nm missed the measured one by 4 percentage points in the median, but by 19 to 28 in copper, TiN and AuAl₂, and in an earlier test by 38 in VN."}, "notes": ["The spectrum is that of independent particles, without local fields or spin–orbit coupling. The free electrons' damping isn't calculated, but taken as 0.1 eV. The transitions between bands are smeared by 0.1 eV, and their lifetimes, which would smooth peaks and dips, are left out.", "A reflectance is a flat surface's at normal incidence, and the colour is that of its mirror reflection in daylight. They and ε are means over polarisations. The film is free-standing and has that mean ε, and the sunlight is AM1.5G. The sphere is far smaller than the wavelength, and a value for a range is a mean over photon energy. The dip is the lowest clear local minimum from 390 to 750 nm, and its place is only rough.", "r²SCAN puts the filled d bands of Ag too high, so any transitions from them begin too low, in a true metal by some tenths of an eV. Correlation, which makes the electrons of a narrow d band heavier, is left out, so the real plasma energies are probably lower."], "caution": "Some of these results are doubtful; see the notes after them.", "values": {"unscreened_plasma_energy_of_free_electrons_eV": null, "polarisation_of_plasmon_and_onset": "none, as they are those of the mean ε", "lowest_plasmon_eV": null, "interband_onset_eV": 1.57, "reflectance_percent": {"450 nm": 27, "550 nm": 24, "633 nm": 25, "650 nm": 25}, "permittivity_at_633_nm": {"ε1": 8.6, "ε2": 2.5}, "dip_in_reflectance": {"wavelength_nm": 520, "reflectance_percent": 21}, "interband_ε2": {"0.5 eV": 0.01, "0.75 eV": 0.04, "1 eV": 0.21, "1.25 eV": 0.48, "1.5 eV": 0.94, "2 eV": 2.6, "3 eV": 6.3, "5 eV": 3.6}, "colour_CIELAB": {"L*": 57, "a*": 6, "b*": -4, "C*": 7}, "sunlight_absorbed_by_an_opaque_piece_percent": 77, "daylight_through_a_10_nm_film_percent": 65, "width_of_hyperbolic_range_eV": 0.0, "absorption_of_a_small_sphere_in_water_um2_per_um3": {"400 to 700 nm": 8.1, "700 to 1350 nm": 0.84}, "mean_interband_ε2_from_800_to_2500_nm": 0.33}, "structure": {"origin_choice": 2, "cell": {"a": 6.952, "c": 18.215}, "sites": [["Ag", "8e", 0, 0.25, 0.1386], ["Ag", "16f", 0.2927, 0, 0], ["Cr", "4a", 0, 0.75, 0.125], ["Si", "4b", 0, 0.25, 0.375], ["O", "16h", 0, 0.0544, 0.9261], ["O", "16h", 0, 0.0562, 0.3234]], "relaxed_in": "r²SCAN", "starting_structure": "a calculated one from the Materials Project"}, "ground_state": {"method": "r²SCAN", "program": "dft", "energy_above_hull_meV_per_atom": 0, "magnetic_order": "none"}, "notes_on_the_results": {"notes": ["In this method it is a semimetal, whose few free carriers depend on how the Fermi level is smeared. Their plasma energy comes out about 0.4 eV, which is too rough to count as a value, and the plasmon gets none either.", "Up to 8 eV, the mean ε₂ of the transitions between bands has 5 peaks, of which the lowest in energy and the most prominent are 4.8 at 2.2 eV, 6.8 at 2.9 eV, 4.4 at 4.6 eV and 4.7 at 5.6 eV. It first reaches 1 at 1.57 eV.", "At 633 nm, depending on the polarisation, it reflects 27% across c and 21% along c, a contrast of 5 points by the unrounded values.", "Between 0.5 and 5 eV, a small sphere of it in water absorbs with its most prominent peak at 3.84 eV, where its cross-section for each volume is 24 μm² per μm³ and ε is 3.2 + 3.8i for the polarisation that absorbs most. By 5 eV that cross-section has risen further, to 33. The sphere's plasmon needs ε₁ near −3.5 and a small ε₂.", "The remaining notes are on the crystal's structure and ground state.", "The ground state's bands, in r²SCAN, touch or overlap only slightly, and that functional can close a real gap."]}, "run_times": {"this_property": ["r²SCAN single point with independent-particle optics (32 atoms, 147 k-points, 146 empty bands): 37 min on 16 vCPUs (AMD EPYC)."]}}